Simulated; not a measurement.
{"formula": "AgGaSeS", "space_group": "Cc", "property": "Bader charges", "method": {"name": "r²SCAN, with Bader's analysis of the density", "program": "our DFT code", "known_error": "In our tests on over 100 crystals, our DFT code's and VASP's mean charges of an element differed by 0.01 e in the median, and by about 0.3 e at most, in perchlorates, where our DFT code's match a calculation with all the electrons."}, "notes": ["A Bader charge is not an oxidation state: in a salt it's usually smaller, and in an alloy it also counts how the atoms share the space.", "Our own script averages the atoms' charges, and gives any maximum of the density on a bond between two like atoms of a non-metal or metalloid to those atoms.", "The remaining notes are on the crystal's structure and ground state.", "r²SCAN puts Cu's and Ag's filled d levels too high, so such a compound's gap is typically 0.6 to 1.1 eV too narrow, and can close."], "structure": {"cell": {"a": 8.315, "b": 8.338, "c": 6.71, "beta": 127.41}, "sites": [["Ag", "4a", 0, 0.1449, 0], ["Ga", "4a", 0.0147, 0.3787, 0.5024], ["Se", "4a", 0.1504, 0.1361, 0.746], ["S", "4a", 0.1206, 0.3995, 0.2571]], "relaxed_in": "r²SCAN", "starting_structure": "a calculated one from the Materials Project"}, "values": {"mean_charges_e": {"Ag": 0.4, "Ga": 1.21, "Se": -0.73, "S": -0.88}, "mean_basin_volumes_Å3": {"Ag": 22.5, "Ga": 13.6, "Se": 30.1, "S": 26.2}}, "ground_state": {"method": "r²SCAN", "program": "our DFT code", "energy_above_hull_meV_per_atom": 3, "magnetic_order": "none"}, "run_times": {"this_property": ["Our DFT code, r²SCAN single point with Bader charges (8 atoms, 200 k-points): 25 s on 4 vCPUs (AMD EPYC)."]}}